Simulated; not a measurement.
{"defect": "a vacancy of Si", "place": "7.8 Å into the Si₀.₇₅Ge₀.₂₅ from interface 1, strained Si₀.₇₅Ge₀.₂₅(001) under SiO₂", "stack": "SiO₂ on strained Si₀.₇₅Ge₀.₂₅(001)", "series": ["the vacancy at site 64 in a stack of SiO₂ on Si(001) (model 3), and in stacks of the same bonding, by the channel's share of Ge", "the Si vacancy in a stack of SiO₂ on strained Si₀.₇₅Ge₀.₂₅(001), by its depth at interface 1, strained Si₀.₇₅Ge₀.₂₅(001) under SiO₂"], "model": "The clean cell has 208 atoms and is 10.9 × 10.9 Å in the plane. It repeats 18 Å of Si₀.₇₅Ge₀.₂₅ and 12 Å of amorphous SiO₂, with no vacuum. In the plane the Si₀.₇₅Ge₀.₂₅ has r²SCAN's lattice constant of Si (a = 5.444 Å). The alloy is ordered, but its atoms that bond to the film's anions are all Si, and so are those that bear H. Its band edges are those of a 16-atom cell of another order, which in r²SCAN lay within 0.06 eV (about 10% of the gap) of the mean of six random 64-atom ones. The film is one small, fully bonded network of about 2.2 g/cm³, which stands in for the glass. The channel's atoms with one, two and three bonds to O number 2, 5 and 2 at interface 1, and 2, 5 and 0 at interface 2. The cell has the bonds of a model of SiO₂ on Si(001). That is one of 48 networks that were annealed by switching bonds under a model of springs, with six H atoms on chosen sorts of site. The learned potential PET-MAD relaxed the lowest, and r²SCAN chose among eight for a low energy, a clean gap, a small field in the channel and a usual density. The cell was aged until 47 anneals and pushes with PET-MAD proposed nothing that r²SCAN put 0.01 eV lower. r²SCAN then relaxed its atoms and its period. A real interface has many local structures, and this is only one. The disorder of so small a cell leaves a built-in field of about 0.5 V/nm in the film, in HSE06, which shifts its levels with depth. The alloy's order has two planes of pure Si and two of half Ge in turn, which a trend with depth will follow. The three planes beside interface 2 have no Ge.", "method": "Plane-wave PAW DFT in our DFT code, with waves that fade out about a cutoff of 510 eV and end at 561, the one k-point (¼, ¼, ¼) and 0.01 eV of Gaussian smearing. The meta-GGA r²SCAN and the screened hybrid HSE06 each relaxed all the atoms, at a fixed lattice. The learned potential PET-MAD, which knows no charge, relaxed 66 starts near this site and proposed 30 forms. Rough neutral single points, and then the relaxed states' orbitals, suggested which charges could be stable with the Fermi level between about -0.2 and 1.2 eV on HSE06's scale below. No charge past ±4 was tried, nor past ±2 in a cell that differs from the clean one only by an O atom or an added H. r²SCAN relaxed the likeliest forms, and some that were built by rule, with the charge +2, +1, 0, −1, −2, −3 or −4. In each charge that it held, it also relaxed any new form among the lowest two that another learned potential found from those forms and 32 or more distortions. That search had two rounds, whose starts and forms are counted together, repeats included. The second had more and other distortions, and handed up to twice as many forms to r²SCAN. HSE06 relaxed the lowest of them and further starts, with the charge +2, +1, 0, −1, −2 or −3. Each charge's lowest state was then solved again, in every functional, with a free spin and a search for lower electronic states. A charge counts only if it stays at the defect. Its periodic images are removed by this study's own solution of Komsa and Pasquarello's model, with a Gaussian charge and a fitted dipole between layers of calculated permittivity, lined up at the far atoms. As a check, HSE06 relaxed each state again in a cell of twice the area, without that search. A layer's band edges are calculated apart, in the same functional on a k-mesh, and lined up by the potential at its inner atoms. They are the bulk material's, and lack a thin layer's confinement, though a monolayer's are those of the lone sheet. A crystal's have r²SCAN's shift from spin–orbit coupling, which nothing else has, and a glass's lie in the tails of its bands. No energy has vibrations or temperature.", "known_errors": "Against 10 measured levels of dangling bonds at Si and SiC under SiO₂, HSE06 was 0.58 eV off on average (28% of the gap). That failed our check, as it did no better between like cases than predicting no change. On Si its +1/0 levels were on average 0.31 eV too low (28%), and its 0/−1 levels 0.13 eV too high (12%). On SiC those of a C adatom over a second-layer C, which may not be the measured centre, were 2.01 eV too high (62%). Against 46 measured levels of main-group defects in bulk crystals, placed in the middle of such stacks' channels, HSE06 gave a value for 43, and was 0.13 eV off on average (7% of the gap). That missed our marks, but beat predicting no change between like cases. Against 24 measured levels of transition metals placed likewise, HSE06 was 0.18 eV off on average (13% of the gap). That passed our check. Against 9 measured levels in insulators, which are less surely assigned, HSE06 gave a value for 7, and was 0.54 eV off on average (8% of the insulator's calculated gap), mostly too low. That missed our marks, but beat predicting no change between like cases. Against 36 measured valence offsets at insulators, HSE06 was 0.73 eV off on average (36% of their size), mostly too low. That missed our marks, but beat predicting no change between like cases. HSE06's isotropic hyperfine couplings were a median of 22% from 9 measured ones. That missed our marks, but beat predicting no change between like cases. A 4×4 k-mesh moved r²SCAN's formation energies of seven defects by up to 0.03 eV (about 1%) in a stack on Si that is 12 Å wide, and a Si vacancy's by 0.18 eV (about 5%) in one of 11 Å. The search for forms had one round unless the method says two, and it can miss a lower one, above all in a glass. After one round, a harder search put some charge over 0.1 eV lower in r²SCAN in 18 of 70 random defects, by 0.55 eV on average (19% of those formation energies) and up to 1.3. After two, a third round did so in 8 of 50 others, by 0.47 eV on average (23% of those formation energies) and up to 1.0. A state with fewer than two unpaired electrons had our DFT code's light search for lower electronic states, and its standard one lowered none of 180 such states. In 139 defects, VASP's r²SCAN levels on the same structures differed by 0.02 eV on average (0.8% of the first layer's HSE06 gap).", "notes": ["In charge −2 the atoms ended in different forms in HSE06 and r²SCAN, so part of their difference is one of structure.", "At a level outside the gap of Si₀.₇₅Ge₀.₂₅, one of the two charges would in time give its carrier to those bands. It stays at the defect here, since this thin cell's gap is wider or its own atoms hold it."], "conventions": "Edges, levels and orbitals count from each functional's own valence edge of Si₀.₇₅Ge₀.₂₅, where that layer comes nearest to the defect. A formation energy has the Fermi level there, and exchanges atoms with Si. A solid element has its r²SCAN structure, a dense k-mesh, and no spin unless it's Cr, Mn, Fe, Co or Ni. Atoms keep their numbers in the clean stack. The near atoms' places count from the defect's centre, with z across the layers. Each is at its periodic image nearest that, so a bond may cross the cell's edge. An IAO charge is an atom's charge in our DFT code's intrinsic atomic orbitals. A distortion includes any shift of whole layers against each other, which so small a cell can exaggerate.", "the_site_in_the_clean_stack_in_HSE06": {"atoms": [{"atom": "Si64", "bonds_angstrom": ["Si 2.331", "Si 2.345", "Si 2.351", "Ge 2.386"], "bond_angles_degrees": [104.1, 110.0, 110.3, 110.4, 110.7, 111.2], "iao_charge": 0.02}], "distances_between_its_neighbours_angstrom": [3.72, 3.83, 3.85, 3.87, 3.88, 3.89]}, "band_edges_eV": {"HSE06": {"Si₀.₇₅Ge₀.₂₅": {"valence": 0.0, "conduction": 0.91}, "amorphous SiO₂": {"valence": -3.72, "conduction": 3.76}}, "HISS": {"Si₀.₇₅Ge₀.₂₅": {"valence": 0.0, "conduction": 1.17}, "amorphous SiO₂": {"valence": -4.24, "conduction": 4.31}}, "TASK": {"Si₀.₇₅Ge₀.₂₅": {"valence": 0.0, "conduction": 0.84}, "amorphous SiO₂": {"valence": -3.53, "conduction": 4.97}}, "r²SCAN": {"Si₀.₇₅Ge₀.₂₅": {"valence": 0.0, "conduction": 0.57}, "amorphous SiO₂": {"valence": -3.12, "conduction": 3.25}}, "G₀W₀ from HSE06, in the bulk crystal, on HSE06's scale, with no like correction to the defect's levels": {"known_error": "G₀W₀'s edges aren't shown to be better than the hybrids'. It has no vertex terms or vibrations, its gap of Si is 1.41 eV, or 26% over the 1.12 measured at room temperature, and a start from r²SCAN made seven crystals' gaps 6 to 15% narrower.", "Si₀.₇₅Ge₀.₂₅": {"valence": -0.55, "conduction": 0.63}}}, "lowest held charges as the Fermi level rises through the gap of Si₀.₇₅Ge₀.₂₅": {"HSE06": ["0", "−1", "−2"], "HISS": ["+1", "0", "−1", "−2"], "TASK": ["0", "−1", "−2"], "r²SCAN": ["0", "−1", "−2"]}, "charge_transition_levels": [{"charges": "+2/+1", "eV": {"HSE06": -0.39, "HISS": -0.28, "TASK": -0.62, "r²SCAN": -0.51}, "against Si₀.₇₅Ge₀.₂₅": {"under the valence edge": ["HSE06", "HISS", "TASK", "r²SCAN"]}, "in_HSE06": {"both_charges_can_be_the_lowest": true, "mass_weighted_distortion_angstrom_root_u": 1.7, "from the edges of Si₀.₇₅Ge₀.₂₅, eV": {"over_valence": -0.39, "under_conduction": 1.31}, "from the edges of amorphous SiO₂, eV": {"over_valence": 3.32, "under_conduction": 4.15}, "at the fixed atoms of charge +2": {"vertical_level_eV": -0.31, "relaxation_energy_eV": 0.09}, "at the fixed atoms of charge +1": {"vertical_level_eV": -0.49, "relaxation_energy_eV": 0.1}, "eV in a cell of twice the area": -0.37}}, {"charges": "+1/0", "eV": {"HSE06": -0.16, "HISS": 0.07, "TASK": -0.34, "r²SCAN": -0.28}, "against Si₀.₇₅Ge₀.₂₅": {"under the valence edge": ["HSE06", "TASK", "r²SCAN"], "in the gap": ["HISS"]}, "in_HSE06": {"both_charges_can_be_the_lowest": true, "note": "The two charges differ in their bonds, so the distortion and any relaxation energy include that rebonding, which may have a barrier.", "from the edges of Si₀.₇₅Ge₀.₂₅, eV": {"over_valence": -0.16, "under_conduction": 1.07}, "from the edges of amorphous SiO₂, eV": {"over_valence": 3.56, "under_conduction": 3.92}, "at the fixed atoms of charge +1": {"vertical_level_eV": -0.01, "relaxation_energy_eV": 0.15}, "at the fixed atoms of charge 0": {"vertical_level_eV": -0.37, "relaxation_energy_eV": 0.21}, "eV in a cell of twice the area": -0.16}}, {"charges": "0/−1", "eV": {"HSE06": 0.45, "HISS": 0.6, "TASK": 0.22, "r²SCAN": 0.25}, "against Si₀.₇₅Ge₀.₂₅": {"in the gap": ["HSE06", "HISS", "TASK", "r²SCAN"]}, "in_HSE06": {"both_charges_can_be_the_lowest": true, "mass_weighted_distortion_angstrom_root_u": 7.2, "from the edges of Si₀.₇₅Ge₀.₂₅, eV": {"over_valence": 0.45, "under_conduction": 0.47}, "from the edges of amorphous SiO₂, eV": {"over_valence": 4.16, "under_conduction": 3.31}, "at the fixed atoms of charge 0": {"vertical_level_eV": 0.67, "relaxation_energy_eV": 0.22}, "at the fixed atoms of charge −1": {"vertical_level_eV": 0.15, "relaxation_energy_eV": 0.29}, "eV in a cell of twice the area": 0.48}}, {"charges": "−1/−2", "eV": {"HSE06": 0.71, "HISS": 1.02, "TASK": 0.52, "r²SCAN": 0.53}, "against Si₀.₇₅Ge₀.₂₅": {"in the gap": ["HSE06", "HISS", "TASK", "r²SCAN"]}, "in_HSE06": {"both_charges_can_be_the_lowest": true, "mass_weighted_distortion_angstrom_root_u": 4.3, "note": "The two charges differ in their bonds, so the distortion and any relaxation energy include that rebonding, which may have a barrier.", "from the edges of Si₀.₇₅Ge₀.₂₅, eV": {"over_valence": 0.71, "under_conduction": 0.2}, "from the edges of amorphous SiO₂, eV": {"over_valence": 4.43, "under_conduction": 3.04}, "at the fixed atoms of charge −1": {"vertical_level_eV": 1.03, "relaxation_energy_eV": 0.31}, "at the fixed atoms of charge −2": {"vertical_level_eV": 0.59, "relaxation_energy_eV": 0.12}, "eV in a cell of twice the area": 0.57}}], "U = E(q+1) + E(q−1) − 2E(q), in eV, by q": {"+1": {"HSE06": 0.23, "HISS": 0.36, "TASK": 0.28, "r²SCAN": 0.23}, "0": {"HSE06": 0.61, "HISS": 0.53, "TASK": 0.55, "r²SCAN": 0.53}, "−1": {"HSE06": 0.26, "HISS": 0.42, "TASK": 0.31, "r²SCAN": 0.28}, "−2": {"r²SCAN": 0.5}}, "charge_states": [{"charge": "+2", "formation_energy_eV": {"HSE06": 4.21, "HISS": 4.48, "r²SCAN": 4.29}, "in_HSE06": {"net_spin_moment_mu_B": 0, "atoms": [{"atom": "Si72", "bonds_angstrom": {"Si78": 2.365, "Si75": 2.369, "Ge57": 2.523}, "bond_angles_degrees": [100.8, 100.8, 107.3], "iao_charge": 0.01, "iao_charge_in_the_clean_stack": 0.03}, {"atom": "Si56", "bonds_angstrom": {"Si43": 2.321, "Si48": 2.325, "Ge59": 2.355}, "bond_angles_degrees": [113.5, 114.8, 115.6], "iao_charge": 0.14, "iao_charge_in_the_clean_stack": 0.02}, {"atom": "Si55", "bonds_angstrom": {"Si46": 2.322, "Si47": 2.328, "Ge61": 2.358}, "bond_angles_degrees": [114.3, 114.8, 116.1], "iao_charge": 0.14, "iao_charge_in_the_clean_stack": 0.02}, {"atom": "Ge71", "bonds_angstrom": {"Si79": 2.421, "Si80": 2.44, "Ge63": 2.557}, "bond_angles_degrees": [99.2, 100.4, 108.2], "iao_charge": -0.06, "iao_charge_in_the_clean_stack": -0.07}], "distances_across_the_defect_angstrom": {"Si72–Ge71": 2.92, "Si72–Si56": 3.84, "Si56–Ge71": 3.84, "Si72–Si55": 3.86, "Si55–Ge71": 3.9, "Si56–Si55": 4.31}, "largest_move_of_a_host_atom_angstrom": {"within 5 Å": 0.41, "beyond": 0.1}, "localised_orbitals": [{"eV": -0.3, "spin": "both", "filling": 0.0, "share_on_the_near_atoms": 0.59, "largest_shares": {"Si56": 0.16, "Si55": 0.15, "Ge71": 0.06, "Si72": 0.03}}, {"eV": 0.02, "spin": "both", "filling": 0.0, "share_on_the_near_atoms": 0.62, "largest_shares": {"Si72": 0.21, "Ge71": 0.15, "Ge63": 0.06, "Ge57": 0.06}}, {"eV": 0.21, "spin": "both", "filling": 0.0, "share_on_the_near_atoms": 0.62, "largest_shares": {"Si55": 0.21, "Si56": 0.2, "Si49": 0.03, "Si50": 0.03}}], "included_correction_for_periodic_images_eV": 0.1, "near_atoms_angstrom": {"Si72": [1.02, 1.03, 1.4], "Ge71": [-1.03, -1.05, 1.42], "Si56": [1.5, -1.52, -1.43], "Si55": [-1.54, 1.54, -1.45], "Ge57": [2.55, 2.55, 0.1], "Ge63": [-2.58, -2.58, 0.09], "Si78": [-0.12, 2.59, 2.75], "Si75": [2.58, -0.1, 2.78], "Si43": [2.71, 0.02, -2.68], "Si46": [0.03, 2.73, -2.67], "Si48": [-0.03, -2.74, -2.69], "Si79": [-2.69, 0.12, 2.75], "Si47": [-2.77, 0.01, -2.7], "Ge59": [2.74, -2.79, 0.11], "Si80": [0.08, -2.68, 2.85], "Ge61": [-2.8, 2.78, 0.11], "Si51": [4.05, 1.34, -1.3]}}, "change of HSE06's formation energy in a cell of twice the area, eV": -0.02}, {"charge": "+1", "formation_energy_eV": {"HSE06": 3.82, "HISS": 4.19, "r²SCAN": 3.77}, "in_HSE06": {"net_spin_moment_mu_B": 1, "atoms": [{"atom": "Si72", "bonds_angstrom": {"Si78": 2.367, "Si75": 2.37, "Ge57": 2.557}, "bond_angles_degrees": [99.2, 99.2, 107.2], "iao_charge": 0.03, "iao_charge_in_the_clean_stack": 0.03}, {"atom": "Si56", "bonds_angstrom": {"Si43": 2.321, "Si48": 2.327, "Ge59": 2.38}, "bond_angles_degrees": [111.5, 112.2, 112.8], "iao_charge": 0.05, "iao_charge_in_the_clean_stack": 0.02}, {"atom": "Si55", "bonds_angstrom": {"Si46": 2.325, "Si47": 2.331, "Ge61": 2.387}, "bond_angles_degrees": [111.2, 112.6, 112.8], "iao_charge": 0.04, "iao_charge_in_the_clean_stack": 0.02}, {"atom": "Ge71", "bonds_angstrom": {"Si79": 2.42, "Si80": 2.437, "Ge63": 2.586}, "bond_angles_degrees": [97.7, 98.8, 108.4], "iao_charge": -0.06, "iao_charge_in_the_clean_stack": -0.07}], "distances_across_the_defect_angstrom": {"Si72–Ge71": 2.79, "Si72–Si56": 3.73, "Si72–Si55": 3.74, "Si56–Ge71": 3.77, "Si55–Ge71": 3.8, "Si56–Si55": 4.04}, "largest_move_of_a_host_atom_angstrom": {"within 5 Å": 0.47, "beyond": 0.11}, "hirshfeld_spins": {"Si55": 0.25, "Si56": 0.23, "Ge71": 0.07}, "hyperfine_couplings_MHz": [{"atom": "Si55", "isotope": "Si-29", "isotropic": -107.3, "principal_values": [-170.1, -76.0, -75.8]}, {"atom": "Si56", "isotope": "Si-29", "isotropic": -104.1, "principal_values": [-162.7, -75.0, -74.6]}, {"atom": "Ge71", "isotope": "Ge-73", "isotropic": -45.2, "principal_values": [-51.7, -42.9, -41.0]}, {"atom": "Si72", "isotope": "Si-29", "isotropic": -28.0, "principal_values": [-31.3, -27.2, -25.4]}], "localised_orbitals": [{"eV": -0.5, "spin": "up", "filling": 1.0, "share_on_the_near_atoms": 0.48, "largest_shares": {"Si55": 0.1, "Si56": 0.1, "Ge71": 0.06, "Si72": 0.04}}, {"eV": 0.06, "spin": "down", "filling": 0.0, "share_on_the_near_atoms": 0.63, "largest_shares": {"Si56": 0.17, "Si55": 0.16, "Ge71": 0.07, "Si72": 0.03}}, {"eV": 0.2, "spin": "up", "filling": 0.0, "share_on_the_near_atoms": 0.6, "largest_shares": {"Si56": 0.2, "Si55": 0.19, "Ge59": 0.04, "Ge61": 0.04}}, {"eV": 0.33, "spin": "up", "filling": 0.0, "share_on_the_near_atoms": 0.61, "largest_shares": {"Si72": 0.2, "Ge71": 0.14, "Ge57": 0.07, "Ge63": 0.07}}], "included_correction_for_periodic_images_eV": 0.02, "near_atoms_angstrom": {"Si72": [0.97, 0.98, 1.42], "Ge71": [-0.99, -1.0, 1.46], "Si56": [1.42, -1.42, -1.41], "Si55": [-1.43, 1.44, -1.4], "Ge57": [2.53, 2.52, 0.1], "Ge63": [-2.55, -2.55, 0.1], "Si78": [-0.12, 2.59, 2.76], "Si75": [2.58, -0.1, 2.79], "Si43": [2.72, 0.0, -2.7], "Si46": [0.01, 2.73, -2.69], "Si48": [-0.01, -2.73, -2.7], "Si47": [-2.76, 0.03, -2.7], "Ge59": [2.71, -2.75, 0.09], "Si79": [-2.7, 0.11, 2.76], "Ge61": [-2.77, 2.75, 0.08], "Si80": [0.07, -2.69, 2.87], "Si51": [4.04, 1.34, -1.31]}}, "change of HSE06's formation energy in a cell of twice the area, eV": 0.0}, {"charge": "0", "formation_energy_eV": {"HSE06": 3.66, "HISS": 4.26, "r²SCAN": 3.49}, "in_HSE06": {"net_spin_moment_mu_B": 0, "atoms": [{"atom": "Si72", "bonds_angstrom": {"Si78": 2.359, "Si75": 2.361, "Ge57": 2.582, "Ge71": 2.727}, "bond_angles_degrees": [98.5, 98.6, 99.4, 99.8, 108.4, 148.8], "iao_charge": 0.05, "iao_charge_in_the_clean_stack": 0.03}, {"atom": "Si56", "bonds_angstrom": {"Si43": 2.333, "Si48": 2.341, "Ge59": 2.474}, "bond_angles_degrees": [102.7, 104.2, 109.0], "iao_charge": -0.02, "iao_charge_in_the_clean_stack": 0.02}, {"atom": "Si55", "bonds_angstrom": {"Si46": 2.336, "Si47": 2.344, "Ge61": 2.484}, "bond_angles_degrees": [102.6, 104.3, 109.6], "iao_charge": -0.03, "iao_charge_in_the_clean_stack": 0.02}, {"atom": "Ge71", "bonds_angstrom": {"Si79": 2.41, "Si80": 2.426, "Ge63": 2.609, "Si72": 2.727}, "bond_angles_degrees": [97.0, 98.1, 101.3, 102.1, 109.5, 146.3], "iao_charge": -0.06, "iao_charge_in_the_clean_stack": -0.07}], "distances_across_the_defect_angstrom": {"Si72–Ge71": 2.73, "Si56–Si55": 3.35, "Si72–Si56": 3.57, "Si72–Si55": 3.58, "Si56–Ge71": 3.61, "Si55–Ge71": 3.64}, "new_bonds_angstrom": {"Ge71–Si72": 2.73}, "largest_move_of_a_host_atom_angstrom": {"within 5 Å": 0.51, "beyond": 0.12}, "localised_orbitals": [{"eV": -0.34, "spin": "both", "filling": 1.0, "share_on_the_near_atoms": 0.44, "largest_shares": {"Si56": 0.07, "Si55": 0.07, "Ge71": 0.05, "Si72": 0.04}}, {"eV": 0.64, "spin": "both", "filling": 0.0, "share_on_the_near_atoms": 0.6, "largest_shares": {"Si72": 0.18, "Ge71": 0.13, "Ge57": 0.07, "Ge63": 0.06}}, {"eV": 0.75, "spin": "both", "filling": 0.0, "share_on_the_near_atoms": 0.65, "largest_shares": {"Si56": 0.2, "Si55": 0.2, "Ge61": 0.05, "Ge59": 0.05}}], "included_correction_for_periodic_images_eV": 0.0, "near_atoms_angstrom": {"Si72": [0.95, 0.95, 1.48], "Ge71": [-0.97, -0.98, 1.53], "Si56": [1.17, -1.18, -1.38], "Si55": [-1.19, 1.2, -1.37], "Ge57": [2.5, 2.5, 0.11], "Ge63": [-2.53, -2.53, 0.11], "Ge59": [2.59, -2.64, 0.02], "Ge61": [-2.66, 2.64, 0.02], "Si78": [-0.12, 2.6, 2.79], "Si43": [2.69, -0.01, -2.71], "Si75": [2.59, -0.1, 2.81], "Si46": [0.0, 2.71, -2.7], "Si48": [0.01, -2.71, -2.71], "Si47": [-2.73, 0.03, -2.71], "Si79": [-2.71, 0.11, 2.79], "Si80": [0.07, -2.7, 2.89], "Si51": [4.03, 1.33, -1.32]}}, "change of HSE06's formation energy in a cell of twice the area, eV": 0.01}, {"charge": "−1", "formation_energy_eV": {"HSE06": 4.11, "HISS": 4.86, "r²SCAN": 3.74}, "in_HSE06": {"net_spin_moment_mu_B": 1, "atoms": [{"atom": "Si72", "bonds_angstrom": {"Si75": 2.425, "Si78": 2.514, "Ge57": 2.604, "Ge71": 2.717}, "bond_angles_degrees": [88.6, 92.5, 94.3, 95.1, 98.9, 166.6], "iao_charge": 0.06, "iao_charge_in_the_clean_stack": 0.03}, {"atom": "Si56", "bonds_angstrom": {"Si43": 2.346, "Ge59": 2.413, "Si48": 2.458}, "bond_angles_degrees": [97.9, 100.7, 109.1], "iao_charge": 0.01, "iao_charge_in_the_clean_stack": 0.02}, {"atom": "Si55", "bonds_angstrom": {"Si46": 2.337, "Si47": 2.338, "Ge61": 2.386}, "bond_angles_degrees": [107.1, 110.2, 111.1], "iao_charge": -0.04, "iao_charge_in_the_clean_stack": 0.02}, {"atom": "Ge71", "bonds_angstrom": {"Si79": 2.395, "Si80": 2.421, "Ge63": 2.504, "Si72": 2.717}, "bond_angles_degrees": [98.0, 99.4, 102.1, 107.8, 107.8, 139.1], "iao_charge": -0.18, "iao_charge_in_the_clean_stack": -0.07}], "distances_across_the_defect_angstrom": {"Si72–Si56": 2.71, "Si72–Ge71": 2.72, "Si72–Si55": 3.37, "Si56–Ge71": 3.52, "Si56–Si55": 3.7, "Si55–Ge71": 3.75}, "new_bonds_angstrom": {"Ge71–Si72": 2.72}, "largest_move_of_a_host_atom_angstrom": {"within 5 Å": 0.84, "beyond": 0.28}, "hirshfeld_spins": {"Si55": 0.42}, "hyperfine_couplings_MHz": [{"atom": "Si55", "isotope": "Si-29", "isotropic": -284.2, "principal_values": [-393.8, -229.5, -229.2]}, {"atom": "Si72", "isotope": "Si-29", "isotropic": -79.8, "principal_values": [-84.3, -80.3, -74.9]}, {"atom": "Si50", "isotope": "Si-29", "isotropic": -17.5, "principal_values": [-30.7, -11.2, -10.7]}, {"atom": "Si56", "isotope": "Si-29", "isotropic": -11.1, "principal_values": [-16.4, -8.9, -8.1]}], "localised_orbitals": [{"eV": 0.05, "spin": "up", "filling": 1.0, "share_on_the_near_atoms": 0.51, "largest_shares": {"Ge71": 0.11, "Si55": 0.09, "Ge57": 0.06, "Si80": 0.04}}, {"eV": 0.12, "spin": "down", "filling": 1.0, "share_on_the_near_atoms": 0.54, "largest_shares": {"Ge71": 0.14, "Ge57": 0.1, "Si56": 0.06, "Si72": 0.05}}, {"eV": 0.19, "spin": "up", "filling": 1.0, "share_on_the_near_atoms": 0.52, "largest_shares": {"Si55": 0.12, "Si56": 0.06, "Ge71": 0.05, "Si72": 0.05}}, {"eV": 1.05, "spin": "down", "filling": 0.0, "share_on_the_near_atoms": 0.6, "largest_shares": {"Si55": 0.29, "Si72": 0.06, "Si75": 0.04}}, {"eV": 1.17, "spin": "up", "filling": 0.0, "share_on_the_near_atoms": 0.56, "largest_shares": {"Si72": 0.13, "Si56": 0.13, "Si78": 0.07, "Si48": 0.05}}, {"eV": 1.2, "spin": "down", "filling": 0.0, "share_on_the_near_atoms": 0.59, "largest_shares": {"Si56": 0.14, "Si72": 0.12, "Si78": 0.07, "Si55": 0.05}}], "included_correction_for_periodic_images_eV": 0.04, "near_atoms_angstrom": {"Si72": [0.95, 0.67, 1.02], "Si56": [1.4, -1.03, -1.05], "Ge71": [-1.07, -1.1, 1.45], "Si55": [-1.36, 1.42, -1.32], "Si78": [-0.08, 2.39, 2.53], "Si48": [0.07, -2.51, -2.49], "Ge57": [2.55, 2.51, 0.12], "Ge63": [-2.59, -2.6, 0.14], "Si75": [2.52, -0.16, 2.67], "Si43": [2.75, 0.04, -2.65], "Si47": [-2.74, 0.08, -2.65], "Si46": [0.01, 2.76, -2.65], "Ge59": [2.7, -2.72, 0.07], "Si79": [-2.75, 0.01, 2.76], "Ge61": [-2.79, 2.75, 0.06], "Si80": [-0.01, -2.76, 2.86], "Si51": [4.1, 1.4, -1.32]}}, "change of HSE06's formation energy in a cell of twice the area, eV": 0.04, "higher_forms_without_the_electronic_search": {"HSE06": [{"eV_higher": 0.05, "net_spin_moment_mu_B": 1}], "r²SCAN": [{"eV_higher": 0.13, "net_spin_moment_mu_B": 1, "new_bonds_angstrom": {"Si55–Si56": 2.47, "Si56–Ge71": 2.6, "Si56–Si72": 2.5}, "broken_bonds_angstrom": {"Si43–Si56": 2.72, "Si48–Si56": 2.79, "Si56–Ge59": 3.29}}, {"eV_higher": 0.19, "net_spin_moment_mu_B": 1, "new_bonds_angstrom": {"Si55–Si56": 2.44, "Si55–Ge71": 2.6, "Si55–Si72": 2.47}, "broken_bonds_angstrom": {"Si46–Si55": 2.7, "Si47–Si55": 2.9, "Si55–Ge61": 3.38}}]}}, {"charge": "−2", "formation_energy_eV": {"HSE06": 4.82, "HISS": 5.88, "r²SCAN": 4.28}, "in_HSE06": {"net_spin_moment_mu_B": 0, "atoms": [{"atom": "Si72", "bonds_angstrom": {"Si78": 2.575, "Ge71": 2.59, "Si56": 2.612, "Si55": 2.627, "Si75": 2.629, "Ge57": 2.715}, "iao_charge": 0.13, "iao_charge_in_the_clean_stack": 0.03}, {"atom": "Si56", "bonds_angstrom": {"Si43": 2.352, "Ge59": 2.383, "Si48": 2.431, "Si72": 2.612}, "bond_angles_degrees": [99.2, 100.8, 108.2, 108.6, 108.9, 129.7], "iao_charge": -0.04, "iao_charge_in_the_clean_stack": 0.02}, {"atom": "Si55", "bonds_angstrom": {"Si46": 2.357, "Ge61": 2.39, "Si47": 2.424, "Si72": 2.627}, "bond_angles_degrees": [99.3, 101.5, 107.5, 108.0, 108.2, 130.7], "iao_charge": -0.07, "iao_charge_in_the_clean_stack": 0.02}, {"atom": "Ge71", "bonds_angstrom": {"Si79": 2.394, "Si80": 2.41, "Ge63": 2.481, "Si72": 2.59}, "bond_angles_degrees": [99.7, 101.1, 106.0, 107.7, 109.2, 131.7], "iao_charge": -0.15, "iao_charge_in_the_clean_stack": -0.07}], "distances_across_the_defect_angstrom": {"Si72–Ge71": 2.59, "Si72–Si56": 2.61, "Si72–Si55": 2.63, "Si56–Ge71": 3.57, "Si56–Si55": 3.58, "Si55–Ge71": 3.59}, "new_bonds_angstrom": {"Si55–Si72": 2.63, "Si56–Si72": 2.61, "Ge71–Si72": 2.59}, "largest_move_of_a_host_atom_angstrom": {"within 5 Å": 1.19, "beyond": 0.32}, "localised_orbitals": [{"eV": 0.34, "spin": "both", "filling": 1.0, "share_on_the_near_atoms": 0.51, "largest_shares": {"Ge57": 0.15, "Ge71": 0.12, "Si72": 0.05, "Si54": 0.04}}, {"eV": 0.64, "spin": "both", "filling": 1.0, "share_on_the_near_atoms": 0.54, "largest_shares": {"Si55": 0.11, "Si75": 0.1, "Si56": 0.09, "Si78": 0.08}}], "included_correction_for_periodic_images_eV": 0.15, "near_atoms_angstrom": {"Si72": [0.61, 0.63, 0.74], "Si56": [1.41, -1.1, -1.04], "Si55": [-1.14, 1.41, -1.05], "Ge71": [-1.13, -1.15, 1.46], "Si78": [-0.13, 2.38, 2.48], "Si75": [2.39, -0.1, 2.54], "Ge57": [2.48, 2.49, 0.12], "Si48": [0.1, -2.55, -2.49], "Si47": [-2.59, 0.13, -2.51], "Ge63": [-2.63, -2.62, 0.14], "Si43": [2.75, 0.01, -2.62], "Si46": [0.01, 2.77, -2.61], "Ge59": [2.73, -2.75, 0.06], "Si79": [-2.77, 0.02, 2.76], "Ge61": [-2.78, 2.76, 0.04], "Si80": [-0.01, -2.75, 2.86], "Si51": [4.08, 1.41, -1.31]}}, "change of HSE06's formation energy in a cell of twice the area, eV": -0.1, "higher_forms_without_the_electronic_search": {"r²SCAN": [{"eV_higher": 0.06, "net_spin_moment_mu_B": 0, "new_bonds_angstrom": {"Si55–Si56": 2.62, "Si55–Si72": 2.57}, "broken_bonds_angstrom": {"Si47–Si55": 2.66, "Si55–Ge61": 2.8}}]}}], "HSE06's levels beyond that range, without the electronic search, eV": {"−2/−3": 1.37}, "charges_tried_and_not_held": {"r²SCAN": {"−4": "an electron lay in the stack's own empty states, wholly or in part"}}, "agreement_of_the_functionals": {"formation_energies_of_one_sign": "5 of 5"}, "run_times": ["r²SCAN relaxation in our DFT code, 58 runs (207 to 208 atoms): 37 to 1,343 s each on 16 vCPUs (AMD EPYC, Intel Xeon).", "search of the defect's forms with the learned potential PET-MAD, 2 runs (207 atoms): 225 to 315 s each on 16 vCPUs (Intel Xeon).", "r²SCAN single point with a search for lower states in our DFT code, 7 runs (207 to 208 atoms): 97 to 455 s each on 16 vCPUs (AMD EPYC, Intel Xeon).", "r²SCAN rough single points on the proposed forms in our DFT code, 4 runs (207 atoms): 65 to 89 s each on 16 vCPUs (AMD EPYC, Intel Xeon 6975P-C).", "relaxations with a learned potential, and not DFT, 12 runs (207 atoms): 6 to 26 s each on one shared H100.", "HSE06 relaxation in our DFT code, 11 runs (207 to 208 atoms): 221 to 1,140 s each on 16 vCPUs (AMD EPYC, Intel Xeon).", "HSE06 single point with a search for lower states in our DFT code (208 atoms): 34 s on one H100.", "HSE06 single point with a search for lower states in our DFT code, 13 runs (207 atoms): 370 to 1,967 s each on 32 vCPUs (AMD EPYC, Intel Xeon).", "HISS single point with a search for lower states in our DFT code, 5 runs (207 atoms): 468 to 1,131 s each on 32 vCPUs (AMD EPYC, Intel Xeon).", "HISS single point with a search for lower states in our DFT code (208 atoms): 58 s on one H200.", "TASK single point with a search for lower states in our DFT code, 6 runs (207 to 208 atoms): 91 to 301 s each on 16 vCPUs (AMD EPYC, AMD EPYC 9755, Intel Xeon).", "HSE06 relaxation in our DFT code (416 atoms): 40 s on one H200.", "HSE06 relaxation in our DFT code, 3 runs (415 atoms): 753 to 986 s each on 32 vCPUs (AMD EPYC 9755, Intel Xeon).", "HSE06 relaxation in our DFT code, 2 runs (415 atoms): 56 to 88 s each on one H100."]}